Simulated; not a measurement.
{"formula": "CuInHfS3", "space_group": "P2_1/m", "property": "elastic stiffness", "method": {"name": "r²SCAN, from the stresses under strains of about 1% with the atoms relaxed, at 0 K", "program": "dft", "known_error": "In our tests of r²SCAN on semiconductors and insulators without moments, the bulk modulus was typically 6% from the measured one (167 crystals), and the shear modulus 4%, mostly too high (57)."}, "notes": ["The constants are the independent ones, in Voigt's notation, with x along a and y in the plane of a and b.", "The first three moduli are a polycrystal's, as Hill's means of Reuss's and Voigt's bounds, and they give the sound speeds and the Debye temperature. The hydrostatic bulk modulus is a single crystal's, in the limit of zero pressure. The minimum conductivity is Cahill's estimate of what vibrations alone would carry in the same solid fully disordered, at high temperature, and isn't the crystal's.", "An elastically stable crystal can still have unstable vibrations.", "The values leave out spin–orbit coupling.", "The remaining notes are on the crystal's structure and ground state.", "r²SCAN puts Cu's and Ag's filled d levels too high, so such a compound's gap is typically 0.6 to 1.1 eV too narrow, and can close."], "values": {"bulk_modulus_GPa": 41.3, "shear_modulus_GPa": 22.7, "young_modulus_GPa": 57.6, "poisson_ratio": 0.27, "elastically_stable": true, "elastic_constants_GPa": {"C11": 46.6, "C12": 23.2, "C13": 33.3, "C22": 112, "C23": 23.8, "C33": 79.6, "C44": 27.4, "C55": 25.1, "C66": 21.8, "C15": 3.6, "C25": 3.6, "C35": 17.2, "C46": 7.4}, "density_g_per_cm3": 5.7, "hydrostatic_bulk_modulus_GPa": 38.2, "bulk_modulus_bounds_GPa": [38.2, 44.3], "shear_modulus_bounds_GPa": [20.1, 25.4], "universal_anisotropy_index": 1.5, "bulk_over_shear_modulus": 1.81, "young_moduli_along_x_y_z_GPa": [30.5, 99.8, 46.8], "linear_compressibilities_along_x_y_z_per_TPa": [15.1, 4.65, 6.41], "longitudinal_sound_speed_km_per_s": 3.54, "transverse_sound_speed_km_per_s": 2.0, "mean_sound_speed_km_per_s": 2.22, "debye_temperature_K": 236, "minimum_lattice_thermal_conductivity_W_per_m_K": 0.53}, "structure": {"cell": {"a": 8.525, "b": 3.699, "c": 8.948, "beta": 110.8}, "sites": [["Cu", "2e", 0.08, 0.25, 0.1018], ["In", "2e", 0.2175, 0.25, 0.7574], ["Hf", "2e", 0.6837, 0.25, 0.6611], ["S", "2e", 0.124, 0.25, 0.3704], ["S", "2e", 0.5316, 0.25, 0.3493], ["S", "2e", 0.784, 0.25, 0.9584]], "relaxed_in": "r²SCAN", "starting_structure": "a calculated one from the Alexandria database"}, "ground_state": {"method": "r²SCAN", "program": "dft", "energy_above_hull_meV_per_atom": 53, "magnetic_order": "none"}, "run_times": {"this_property": ["r²SCAN relaxation in a fixed cell for the elastic constants, 9 runs (12 atoms, 192 k-points): from 14 s (1 step) to 74 s (6 steps) on 16 vCPUs, summing to 5.5 min.", "r²SCAN single point for the elastic constants (12 atoms, 192 k-points): 10 s on 16 vCPUs (Intel Xeon).", "Together these used 91 vCPU-minutes."]}}